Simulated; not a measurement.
{"formula": "C16H16N2OS", "space_group": "P-1", "property": "band gap", "method": {"name": "HSE06, without phonons or spin–orbit coupling, but for the values that name the coupling", "program": "dft", "known_error": ""}, "notes": ["Coordinates of k are in the reciprocal axes of the conventional cell."], "structure": {"cell": {"a": 6.268, "b": 9.777, "c": 11.304, "alpha": 78.62, "beta": 91.14, "gamma": 88.59}, "sites": [["C", "2i", 0.014, 0.1074, 0.3255], ["C", "2i", -0.0016, 0.7856, 0.194], ["C", "2i", 0.0098, 0.6211, 0.8038], ["C", "2i", 0.0298, 0.6591, 0.4005], ["C", "2i", 0.1118, 0.6924, 0.2845], ["C", "2i", 0.1593, 0.2917, 0.1782], ["C", "2i", 0.1674, 0.2863, 0.576], ["C", "2i", 0.17, 0.1551, 0.2429], ["C", "2i", 0.1567, 0.8066, 0.6541], ["C", "2i", 0.1676, 0.6686, 0.721], ["C", "2i", 0.1998, 0.1594, 0.7822], ["C", "2i", 0.2832, 0.1974, 0.6673], ["C", "2i", 0.3192, 0.0579, 0.8789], ["C", "2i", 0.3215, 0.8648, 0.5653], ["C", "2i", 0.3485, 0.5734, 0.7052], ["C", "2i", 0.403, 0.6036, 0.1695], ["H", "2i", 0.0213, -0.0001, 0.3741], ["H", "2i", 0.018, 0.5144, 0.8543], ["H", "2i", 0.0623, 0.8137, 0.1048], ["H", "2i", 0.122, 0.5901, 0.4712], ["H", "2i", 0.2325, 0.3149, 0.4866], ["H", "2i", 0.2988, 0.9506, 0.8666], ["H", "2i", 0.2796, 0.3291, 0.1128], ["H", "2i", 0.2994, 0.085, 0.2283], ["H", "2i", 0.3037, 0.9781, 0.5422], ["H", "2i", 0.2623, 0.0641, 0.9684], ["H", "2i", 0.3031, 0.8236, 0.4827], ["H", "2i", 0.3645, 0.5094, 0.8894], ["H", "2i", 0.3761, 0.5662, 0.347], ["H", "2i", 0.439, 0.1563, 0.6494], ["H", "2i", 0.4898, 0.0778, 0.8778], ["H", "2i", 0.4837, 0.8365, 0.5999], ["O", "2i", 0.4302, 0.5721, 0.6074], ["N", "2i", 0.307, 0.6246, 0.2695], ["N", "2i", 0.4199, 0.4868, 0.8109], ["S", "2i", 0.3303, 0.6704, 0.0259]], "relaxed_in": "r²SCAN+rVV10", "starting_structure": "a measured one from the Crystallography Open Database"}, "values": {"band_gap_eV": 3.28, "gap_type": "indirect", "valence_top_at": "Γ", "conduction_bottom_at": "zone-boundary point k = (0.5, 0.5, 0.5)", "least_direct_gap_eV": 3.42, "least_direct_gap_at": "zone-boundary point k = (0, 0, 0.5)", "band_gap_with_spin_orbit_eV": 3.28}, "ground_state": {"method": "r²SCAN+rVV10", "program": "dft", "energy_above_hull_meV_per_atom": 155, "band_gap_eV": 2.55, "magnetic_order": "none"}, "notes_on_the_results": {"notes": ["Spin–orbit coupling doesn't change the gap in r²SCAN on this structure, and so is taken not to change HSE06's.", "The remaining notes are on the crystal's structure and ground state.", "Its volume ends 7% smaller than in the measured structure from which it began. The calculation leaves out thermal and zero-point expansion."]}, "run_times": {"this_property": ["HSE06 single point with band energies (72 atoms, 18 k-points, bands at 6 k-points): 35 s on 32 vCPUs (Intel Xeon).", "r²SCAN single point, 2 runs (72 atoms): 6 s (16 k-points) and 30 s (60 k-points) on 16 vCPUs.", "r²SCAN single point with band energies, 2 runs (72 atoms, 16 k-points): 19 s (bands at 29 k-points) and 91 s (bands at 96 k-points) on 16 vCPUs (Intel Xeon).", "r²SCAN+SOC single point with band energies (72 atoms, 16 k-points, with a search for the band edges over many further k-points): 46 s on 16 vCPUs (Intel Xeon).", "Together these used 70 vCPU-minutes.", "Of these, the runs added for a study of the band edges with spin–orbit coupling (methods run: r²SCAN, r²SCAN+SOC) used 51 vCPU-minutes.", "A calculation may also rest on runs that weren't added for it."]}}